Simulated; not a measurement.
{"formula": "CsPaN2", "space_group": "R-3m", "property": "refractive index and optical absorption", "method": {"name": "r²SCAN by independent particles, moved to HSE06's gap, without excitons, local fields, phonons or spin–orbit coupling", "program": "dft", "known_error": "In our tests on 54 crystals with direct gaps over 1.2 eV, it missed the refractive index measured below the gap by 3% on average, while Abbe numbers were about a quarter too high, and absorption near the edge was often only half the measured."}, "notes": ["If p, d or f levels of Pa form a band edge, spin–orbit coupling mixes them, which can brighten a weak or forbidden transition, though not one that parity forbids, and can shrink the spread between polarisations. r²SCAN misplaces the f levels of Pa, so the transitions from or to them are unreliable.", "The onsets share the error of HSE06's gap. In our three tests on gaps that end in an empty f level, HSE06 without spin–orbit coupling lay 0 to 1.1 eV above the measured optical gap.", "Coordinates of k are in the reciprocal axes of the conventional cell.", "The remaining notes are on the crystal's structure and ground state.", "Few compounds of Pa have been made, so a missing competing phase is likelier than usual.", "The gap in r²SCAN is typically 20 to 30% too narrow, by our tests.", "With spin–orbit coupling a gap in r²SCAN is usually too narrow, so it needn't be nearer the real one than the gap without."], "caution": "Some of these results are doubtful; see the notes after them.", "values": {"refractive_index_at_long_wavelengths": 2.45, "electronic_permittivity": 6.0, "refractive_index_at_589_nm": 2.6, "refractive_index_at_589_nm_by_polarisation": {"across c": 2.69, "along c": 2.42}, "birefringence_at_long_wavelengths": 0.238, "birefringence_at_589_nm": 0.273, "abbe_number": null, "onset_of_direct_absorption_at_1_per_μm_eV": 2.8, "onset_above_band_gap_eV": 0.41, "onset_of_direct_absorption_at_10_per_μm_eV": 3.53, "direct_absorption_at_589_nm_per_μm": 0, "efficiency_of_an_ideal_solar_cell_0.5_μm_thick_by_direct_absorption_percent": 7.7}, "structure": {"cell": {"a": 3.626, "c": 21.227}, "sites": [["Cs", "3a", 0, 0, 0], ["Pa", "3b", 0, 0, 0.5], ["N", "6c", 0, 0, 0.2145]], "relaxed_in": "r²SCAN", "starting_structure": "a calculated one from the Alexandria database"}, "ground_state": {"method": "r²SCAN", "program": "dft", "energy_above_hull_meV_per_atom": 0, "magnetic_order": "none"}, "notes_on_the_results": {"notes": ["Every transition is moved up by 0.79 eV, which makes the least direct gap 2.39 eV, as in HSE06. That is also its band gap.", "The transition across r²SCAN's least direct gap, at the zone-boundary point k = (0, 0.5, 1), is weak: its Kane energy 2|p|²/m is 0.02 eV, as a mean over polarisations (0.03 across c and 0.01 along c). The first transition at that point whose mean Kane energy is 1 eV or more lies 2.82 eV higher.", "Direct absorption that is under 1 per μm, but can still matter in a thick piece, begins at the least direct gap of 2.39 eV.", "Some polarisation reaches 1 per μm at 2.75 eV, and at 2.84 eV all of them do, a spread of 0.09 eV. By axis, it is first reached at 2.75 eV across c and 2.84 eV along c.", "Up to 9 eV, the mean ε₂, smoothed by 0.1 eV, has peaks of 7.3 at 4.0 eV, 6.3 at 5.6 eV and 4.8 at 8.4 eV.", "The mean index rises by 0.1526 from 656 to 486 nm, for an Abbe number of 10.5, which doesn't count, since the crystal absorbs at or near those wavelengths.", "Sunlight (AM1.5G) offers 7.6 mA/cm² above the band gap of 2.39 eV, of which a film 500 nm thick on a mirror, with no reflection at its front, absorbs 4.0. With only the radiative loss of a perfect absorber with that gap, a film's efficiency would be 7.7%.", "Spin–orbit coupling, which is left out, narrows the least direct gap by 0.39 eV, and may move the onsets by as much. The absorption at 589 nm could then be much stronger. A solar cell's efficiency could be far from this one."]}, "run_times": {"this_property": ["HSE06 single point with band energies (4 atoms, 196 k-points, bands at 3 k-points): 23 s on 16 vCPUs (Intel Xeon).", "r²SCAN single point with independent-particle optics (4 atoms, 242 k-points, 121-point k-mesh for the optics, 45 bands, k·p interpolation between the k-points): 18 s on 4 vCPUs (Intel Xeon).", "r²SCAN single point with independent-particle optics (4 atoms, 242 k-points, 1 k-point for the optics, 20 empty bands): 8 s on 4 vCPUs (Intel Xeon).", "Together these used 7.9 vCPU-minutes."]}}